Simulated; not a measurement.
{"formula": "AgMgCr4Se8", "space_group": "F-43m", "property": "lattice thermal conductivity", "of": {"temperature_K": 600}, "method": {"name": "the phonons' Boltzmann equation with three-phonon, four-phonon and isotope scattering but none by electrons or spins, and wave-like tunnelling between branches, on forces from r²SCAN", "program": "The DFT code, phono3py 4.13 and FourPhonon 1.3, with our own scripts for the force constants", "known_error": "In our test on six metals, against the lattice's part in published calculations that have the electrons' scattering, three came within 15% and three were about 2 to 4 times too high, and four carbides and nitrides that we checked for their high values were 4 to 9 times too high."}, "notes": ["The crystal is taken as perfectly ordered, and any mixing of its elements on one kind of site, as in a solid solution, would usually lower the conductivity, and greatly if their masses differ widely.", "The conductivity is a mean over directions, for the perfect lattice as it is at 0 K, whether or not that survives to this temperature.", "The force constants were fitted to the forces in 56 randomly displaced supercells, without the long-range forces of Born charges, which need a gap.", "The forces are those of the ferromagnetic state that was calculated, at 0 K. Heat that the spins carry is left out, and so is their scattering of phonons. That scattering would lower the lattice's part, above all where the spins are disordered.", "In r²SCAN the crystal has no gap, or one of under 0.1 eV. Heat that electrons carry, which is most of a good metal's, is left out, and so is their scattering of phonons. In our test, InAs, InSb and black phosphorus, whose calculated gaps are under 0.1 eV, came within 13% of their measured conductivities. Cu, TiC and θ-TaN came within 15% of the lattice's part in published calculations that have that scattering, but W was 4 times as high. Al was about 2 to 3.5 times as high as published even without it. TiN, HfN, TaC and NbC, which were checked for their high values, were 4 to 9 times as high as published lattice parts.", "The strongest bonds set the cubic forces' share, which says little of a loosely held atom.", "The carriers' medians are weighted by the heat that each mode carries, and that of the free path needn't be the product of the other two. These medians follow whichever modes still carry the heat, so more scattering can raise them.", "Branches are counted from the lowest at each wavevector.", "The phonons' mesh has 729 wavevectors, and a listed mode's share of the heat is that of all its equivalent wavevectors together. The modes nearest Γ also stand for the longer waves that the mesh misses, so their shares, and those of the lowest frequencies, depend on the mesh.", "Tunnelling between branches is in the conductivity, and is left out of the shares of the heat and of the medians.", "An element's sites are numbered in the order in which the structure lists them.", "The heat capacity and the diffusivity too are the vibrations' alone.", "The supercells' electrons are smeared by 0.2 eV, which weakens any anomaly that comes from the Fermi surface.", "Wavevectors q are in the reciprocal axes of the conventional cell.", "The remaining notes are on the crystal's structure and ground state.", "Without a U, r²SCAN can turn an insulating sulfide or selenide with moments into a metal, as r²SCAN did GaV₄S₈ in our tests, though most such metals had no gap in HSE06 either.", "r²SCAN can give a metal moments that are too large, or that the real one lacks, and can choose the wrong order."], "caution": "Some of these results are doubtful; see the notes after them.", "values": {"conductivity_W_per_m_K": 2.6, "isotopically_pure_conductivity_W_per_m_K": 2.6, "conductivity_in_100_nm_grains_W_per_m_K": 1.7, "frequency_below_which_heat_is_carried_in_100_nm_grains_cm-1": {"50%": 41, "90%": 111}, "percent_of_heat_by_the_lowest_three_branches_in_100_nm_grains": 79, "lattice_thermal_diffusivity_mm2_per_s": 1.4, "isochoric_heat_capacity_MJ_per_m3_K": 1.86, "heat_carriers": {"median_free_path_nm": 57, "median_speed_km_per_s": 2.0, "median_lifetime_ps": 19, "percent_of_heat_capacity_that_carries_half_the_heat": 0.62}, "frequency_below_which_heat_is_carried_cm-1": {"50%": 32, "90%": 86}, "percent_of_heat_by_frequency_cm-1": {"0 to 20": 19, "20 to 40": 42, "40 to 60": 22, "60 to 80": 6, "80 to 100": 4, "100 to 120": 2, "over 120": 5}, "percent_of_heat_by_branch": {"1": 27, "2": 35, "3": 25, "4": 1, "5": 1, "6": 1, "7 to 42": 10}, "modes_that_carry_the_most_heat": [{"branch": 3, "at": "q = (1/9, 1/9, 1/9)", "equivalent_wavevectors": 8, "frequency_cm-1": 26, "speed_km_per_s": 4.3, "lifetime_ps": 38, "percent_of_heat": 7.8}, {"branch": 1, "at": "q = (1/9, 1/9, 1/9)", "equivalent_wavevectors": 8, "frequency_cm-1": 11, "speed_km_per_s": 1.8, "lifetime_ps": 120, "percent_of_heat": 4.4}, {"branch": 2, "at": "q = (1/9, 1/9, 1/9)", "equivalent_wavevectors": 8, "frequency_cm-1": 11, "speed_km_per_s": 1.8, "lifetime_ps": 120, "percent_of_heat": 4.4}, {"branch": 1, "at": "q = (2/9, 0, 0)", "equivalent_wavevectors": 6, "frequency_cm-1": 15, "speed_km_per_s": 2.1, "lifetime_ps": 130, "percent_of_heat": 4.3}, {"branch": 2, "at": "q = (2/9, 0, 0)", "equivalent_wavevectors": 6, "frequency_cm-1": 15, "speed_km_per_s": 2.1, "lifetime_ps": 130, "percent_of_heat": 4.3}, {"branch": 3, "at": "q = (1/3, 1/9, 1/9)", "equivalent_wavevectors": 24, "frequency_cm-1": 48, "speed_km_per_s": 3.8, "lifetime_ps": 12, "percent_of_heat": 4.2}, {"branch": 2, "at": "q = (1/3, 1/9, 1/9)", "equivalent_wavevectors": 24, "frequency_cm-1": 23, "speed_km_per_s": 1.9, "lifetime_ps": 45, "percent_of_heat": 3.9}, {"branch": 1, "at": "q = (1/3, 1/9, 1/9)", "equivalent_wavevectors": 24, "frequency_cm-1": 22, "speed_km_per_s": 2.1, "lifetime_ps": 36, "percent_of_heat": 3.7}], "heat_capacity_weighted_anharmonic_linewidth_percent_of_frequency": 3.1, "that_linewidth_without_four_phonon_scattering_percent": 1.6, "cubic_forces_at_classical_thermal_displacements_percent_of_harmonic": 27, "four_phonon_percent_of_heat_carrying_phonons_scattering": 13, "tunnelling_percent_of_conductivity": 7}, "structure": {"cell": {"a": 10.701}, "sites": [["Ag", "4a", 0, 0, 0], ["Mg", "4c", 0.25, 0.25, 0.25], ["Cr", "16e", 0.6256, 0.6256, 0.6256], ["Se", "16e", 0.3874, 0.3874, 0.3874], ["Se", "16e", 0.8615, 0.8615, 0.8615]], "relaxed_in": "r²SCAN", "starting_structure": "a guess, made by putting other elements into another crystal's structure, and relaxing or resizing it with learned potentials"}, "ground_state": {"method": "r²SCAN", "program": "dft", "energy_above_hull_meV_per_atom": 7, "magnetic_order": "ferromagnetic"}, "notes_on_the_results": {"notes": ["Its phonons live so long that scattering by electrons, which is left out, may well dominate. So the conductivity may be several times too high, and fall too fast with temperature.", "The conductivity would be 14% higher without four-phonon scattering, and unchanged in the relaxation-time approximation.", "Our own correction for the longest sound waves, which phono3py's mesh samples poorly, gives 14% of the conductivity.", "The grains' walls are taken to scatter every phonon. The conductivity in grains includes 0.19 W/(m K) of tunnelling, which was calculated again with the walls' scattering added to the modes' widths.", "Tunnelling isn't calculated again for the mean values without four-phonon scattering and with one isotope of each element, but is held at 0.20 W/(m K).", "By the fitted force constants, the lowest optical mode at Γ is 77 cm⁻¹, with 61% of its kinetic energy on Ag and 31% on Se (19% on Se2 and 12% on Se1); and the lowest mode of the waves that double the cell, at L, is 40 cm⁻¹, moving the atoms mostly across the wavevector, with 65% of its kinetic energy on Se (35% on Se2 and 30% on Se1), 21% on Cr and 12% on Ag. A mode can be low because its atoms are heavy, so these shares needn't show which atom is held most loosely.", "A separate calculation of its harmonic spectrum, by frozen waves, found no imaginary mode at its own wavevectors.", "The remaining notes are on the crystal's structure and ground state.", "The ground state's Fermi level lies about 0.3 eV below a gap of about 0.9 eV, with 1 hole between them for every 14 atoms."]}, "run_times": {"this_property": ["Drawing of randomly displaced supercells: 1 s on 4 vCPUs (Intel Xeon).", "r²SCAN single point, 60 runs (spin-polarised): from 51 s (42 atoms, 24 k-points) to 3.2 min (70 atoms, 30 k-points) on 16 vCPUs (AMD EPYC), summing to 1.8 h.", "phono3py and FourPhonon, phonon Boltzmann transport with three-phonon scattering and randomly sampled four-phonon processes, after a fit of force constants to given forces (14 atoms, 729 three-phonon q-points): 2.2 min on 16 vCPUs (AMD EPYC).", "Together these used 29 vCPU-hours."]}}